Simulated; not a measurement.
{"formula": "ScSe2S", "space_group": "Cmcm", "property": "orbital make-up of the electronic states", "method": {"name": "r²SCAN+rVV10, with Löwdin's projections of the states", "program": "our DFT code", "known_error": "In our tests on 61 crystals, our DFT code and VASP agreed within 0.05 eV on a centre and 1 point on a share nine times in ten, but another choice of orbitals often changes a share by 10 to 60% of itself, and typically moves a centre by 0.1 eV, or by 0.3 for an early metal's d and 0.7 for a metal's p."}, "notes": ["Our DFT code projects the states on free atoms' orbitals, made orthogonal by Löwdin's method, and our own script averages over energy, so counts and shares are approximate.", "A shell's centre is the mean energy of the middle 80% of its filled states, over all its element's atoms, and its marks are the means around their 10% and 90% points. Its count includes its share of the bonds, so a formally empty shell has one too.", "Energies are from the Fermi level, and states are counted down to −17 eV. A shell may have gaps between its marks, so its centre is a mean and needn't be a level. Weight in a distant band can pull a mark far out, and the centre too.", "Densities of states are of both spins, and are converged to about 5%, except beside narrow peaks and in dips. Those at the Fermi level are averaged over about 0.1 eV, so beside a steep edge they take in its tail.", "The rest of the states lies in shells that aren't named, such as most elements' outer s, or in no orbital, as between the atoms. Most metals' empty p shells aren't projected on, so their neighbours' counts and shares take in part of that weight.", "The d shell of Sc is wide enough to take in part of the neighbours' states, so its weight in the filled states and at the Fermi level can be too high.", "These states are calculated without spin–orbit coupling, which would split Se 4p."], "values": {"filled_shells": {"Sc 3d": {"electrons_per_atom": 1.7, "centre_eV": null, "lower_mark_eV": null, "upper_mark_eV": -1.2}, "Se 4p": {"electrons_per_atom": 4.2, "centre_eV": null, "lower_mark_eV": null, "upper_mark_eV": -1.1}, "S 3p": {"electrons_per_atom": 4.8, "centre_eV": -3.19, "lower_mark_eV": -5.1, "upper_mark_eV": -1.5}}, "states_at_the_fermi_level_per_eV_per_atom": 0.14, "mean_states_per_eV_per_atom_in_ranges_from_the_fermi_level": {"−1.5 to 0 eV": 0.35, "−0.3 to 0 eV": 0.14, "0 to 0.3 eV": 0.14, "0 to 1.5 eV": 0.16}, "shares_at_the_fermi_level_percent": {"Se 4p": 80, "Sc 3d": 5, "S 3p": 4, "the rest": 11}, "states_at_the_fermi_level_per_eV_per_atom_of_its_element": {"Sc 3d": 0.026, "Se 4p": 0.22, "S 3p": 0.022}}, "structure": {"cell": {"a": 3.739, "b": 22.869, "c": 3.754}, "sites": [["Sc", "4c", 0, 0.178, 0.25], ["Se", "4c", 0, 0.5773, 0.25], ["Se", "4c", 0, 0.9225, 0.25], ["S", "4c", 0, 0.2928, 0.25]], "relaxed_in": "r²SCAN+rVV10", "starting_structure": "a calculated one from the Alexandria database"}, "ground_state": {"method": "r²SCAN+rVV10", "program": "our DFT code", "energy_above_hull_meV_per_atom": 95, "magnetic_order": "none"}, "notes_on_the_results": {"notes": ["Part of Sc 3d lies far down, among the s bands, which pull its lower mark down to −9.8 eV, and can pull its centre too, which comes out at −3.23 eV, so neither is given as a value.", "Part of Se 4p lies far down, among the s bands, which pull its lower mark down to −8.1 eV, and can pull its centre too, which comes out at −3.80 eV, so neither is given as a value.", "Within 1.5 eV of the Fermi level the density of states, per eV and atom and averaged over about 0.1 eV, is highest (0.70) at the lower end of that range. Within 1.5 eV of the Fermi level it is lowest (0.14) at the Fermi level."]}, "run_times": {"this_property": ["Our DFT code, r²SCAN+rVV10 single point with density of states (8 atoms, 10×10×10 k-mesh, 18×18×18 k-mesh for the density of states): 44 s on 16 vCPUs (AMD EPYC)."]}}